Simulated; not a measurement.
{"property": "core-level binding energies and their shifts (XPS)", "surface": "bare TiN(100)", "species": "iPrOH (isopropanol), adsorbed whole. Its O is bonded to 1 Ti of the surface. It donates 1 hydrogen bond.", "structure_from": "r²SCAN+rVV10 in our DFT code relaxed it, after a search with a learned potential. It's the lowest structure found in which the adsorbate stays whole, and its reactions, which may lead lower, weren't searched for. In that functional it lies at -0.94 eV from the clean slab and the free adsorbate.", "series": ["Core levels after adsorption of water and the alcohols, ROH, on bare TiN(100), changing the group R", "Core levels after adsorption of iPrOH on the bare (100) faces of cubic nitrides and carbides, changing the compound", "Core levels after adsorption of iPrOH on the metals, nitrides and oxides that meet in selective deposition, changing the surface"], "slab": "The slab was cut from the bulk crystal, with 4 atomic layers. The lowest 2 are held at the bulk's places. Here its cell has 52 Ti, 52 N, 3 C, O and 8 H in all, on 1.16 nm², which makes 0.86 of the added species per nm².", "definition": "A binding energy is the energy that takes one electron out of that atom's core shell, with the other electrons relaxed and the nuclei held, as in the main line of an X-ray photoelectron spectrum (XPS). It counts from the Fermi level. For a shift from a gas, the clean face's work function is added. A shift is this line less the other, so that a positive one is a higher binding energy. Its initial-state part is the change in the depth of the shell's Kohn–Sham level without a hole, and its final-state part is the rest, which is negative where the hole is better screened. Satellites, multiplets and vibrations are left out.", "method": "Plane-wave PAW DFT in VASP 6.6.1, in r²SCAN, RPBE and PBEsol, all on that one structure, with a cutoff of 450 eV, real-space projectors, Gaussian smearing of 0.15 eV, a Γ-centred 3×3 mesh, and the Coulomb kernel cut off across the vacuum. The PAW files are Ti_sv, N_GW, C, O and H. Each energy is the difference of two self-consistent total energies, with and without the hole (ΔSCF). The hole is spherical and has no spin, and the rest of the core is frozen. The runs have no spin. The electron goes to the Fermi level. Our own classical correction, for a charge and its mirror image with the calculated dipole, takes out the repulsion of the hole's periodic images. Charges are Bader's, from critic2, and count the hole's own. They're only a rough guide to a shift, since a hole makes its atom's basin swell, and the border between two atoms of one element moves easily. So a species' gain of Bader electrons overstates what the hole draws from the slab, most of all where its atom is bonded to the surface. A bond here is a distance within about 0.4 Å of the sum of two covalent radii.", "scale": "The calculation gives only differences, so each functional is made to match one measured line of each element, which no shift depends on: O 1s at 539.9 eV in H2O gas (as given by Ozaki et al., 2016); C 1s at 290.84 eV in CH4 gas (as given by Wang and Chong, 2025); Ti 2p3/2 at 453.8 eV from the Fermi level in titanium (as given by the X-Ray Data Booklet); N 1s at 405.52 eV in NH3 gas (as given by Jana and Herbert, 2023).", "known_errors": "Our lab check was on faces of metals, clean and with atoms or small molecules. r²SCAN missed 19 measured shifts of the substrate's own top atoms by 0.07 eV on average, or 20% of their mean size (RPBE by 0.06 eV and PBEsol by 0.06 eV), and by 0.1 at most, and had the right sign in 15 of the 15 of 0.2 eV or more. It missed 34 binding energies by 0.20 eV on average, or 0.05% (RPBE by 0.26 eV and PBEsol by 0.27 eV), and by 0.7 at most. In a change of those from one species or surface to another it missed by 0.29 eV, or 23% of the changes' mean size. That met our own marks. It had no case like this one, with such a species on this sort of substrate, so these values' errors may be larger. The scale of Ti is set in a metallic crystal, and carries over to other materials less well. On such scales r²SCAN's binding energies of gases were off from measurements by -0.1 to +0.1 eV for Sn, -1.2 to -0.3 eV for Ti, -1.1 to -0.3 eV for Cr, +0.3 to +0.4 eV for Fe and +0.2 to +0.9 eV for Co (at most 0.3%), and no other element was tested. A distance between such a line and another element's has that error too, and shifts between like compounds should be surer. On the molecules by which we chose the PAW files, r²SCAN's shifts differed on average from those of all-electron PySCF, whose whole core relaxes, by 0.03 eV for O (2%; 8 molecules; 0.05 eV in the final-state part alone), 0.05 eV for C (1%; 10 molecules; 0.03 eV in the final-state part alone), 0.09 eV for Ti (3%; 3 molecules; 0.10 eV in the final-state part alone) and 0.04 eV for N (1%; 8 molecules; 0.02 eV in the final-state part alone). In tests on Al, Cu or Ru, a line moved by 0.02 eV on average and 0.07 at most with the holes twice as far apart, at the same coverage (6 holes, in PBEsol); by 0.01 eV on average and 0.02 at most with a finer k-mesh (6 holes, in PBEsol); by 0.04 eV on average and 0.14 at most with a cutoff of 600 eV and exact projectors (6 holes, in r²SCAN). At the top of a tall species the holes' distance moved one by 0.11 eV. No thicker slab of a metal was tested. No shift of a surface species from a free molecule was checked against measurements, and such a one also has the error of the face's vacuum level. The lines are for this coverage, and include the field of the species in the other cells. In three PBEsol tests outside metals, a quarter of the coverage moved a line by 0.14 to 0.37 eV, or 14 to 27% of the species' change to the vacuum level. A line also depends on its structure: bonds 0.02 Å shorter moved one molecule's Hf 4f by 0.22 eV.", "substrate": {"about": "Its own lines are of a hole in a supercell of 128 atoms of the bulk crystal, at the slab's calculated lattice. The scales' crystals have lattices of their own, so even a pure metal's line can differ a little from the one that sets its scale.", "binding_energy_eV": {"Ti 2p3/2": {"r²SCAN": 454.73, "RPBE": 454.75, "PBEsol": 454.76}, "N 1s": {"r²SCAN": 397.22, "RPBE": 397.22, "PBEsol": 397.43}}, "clean_face's_work_function_eV": {"r²SCAN": 2.71, "RPBE": 2.63, "PBEsol": 2.91}, "work_function_with_the_species_in_r²SCAN_eV": 2.29}, "lines": [{"line": "O 1s", "atom": "O1", "which_is": "O in iPrOH, bonded to H and C, and to Ti of the surface", "atoms_like_it_with_itself": 1, "bond_lengths_ang": {"H": [0.97], "C": [1.45], "surface Ti": [2.28]}, "hydrogen_bonds": ["donated to N, 2.20 Å from the H"], "height_over_the_clean_face's_outermost_heavy_atom_ang": 2.2, "doubt": "With a hole in every cell the work function is under 2 eV, so the species probably draws too many electrons. In one such test, putting the holes twice as far apart cut those by 30%, and the line by 0.11 eV.", "binding_energy_eV": {"r²SCAN": 534.22, "RPBE": 534.09, "PBEsol": 534.06}, "shifts": [{"from": "free iPrOH's O bonded to H and C", "eV": {"r²SCAN": -1.57, "RPBE": -1.74, "PBEsol": -1.59}, "initial-state_part_in_r²SCAN_eV": 1.13, "final-state_part_in_r²SCAN_eV": -2.7}], "in_r²SCAN": {"bader_charge_without_and_with_the_hole_e": [-1.24, -0.85], "species'_gain_of_bader_electrons_with_the_hole": 0.49, "correction_for_the_hole's_images_already_included_eV": -0.02}}, {"line": "C 1s", "atom": "C2", "which_is": "C in iPrOH, bonded to H, O and 2 C", "atoms_like_it_with_itself": 1, "bond_lengths_ang": {"H": [1.1], "O": [1.45], "C": [1.51, 1.51]}, "height_over_the_clean_face's_outermost_heavy_atom_ang": 3.1, "doubt": "With a hole in every cell the work function is under 2 eV, so the species probably draws too many electrons. In one such test, putting the holes twice as far apart cut those by 30%, and the line by 0.11 eV.", "binding_energy_eV": {"r²SCAN": 288.08, "RPBE": 287.93, "PBEsol": 287.88}, "shifts": [{"from": "free iPrOH's C bonded to H, O and 2 C", "eV": {"r²SCAN": -1.46, "RPBE": -1.61, "PBEsol": -1.52}, "initial-state_part_in_r²SCAN_eV": 0.6, "final-state_part_in_r²SCAN_eV": -2.06}], "in_r²SCAN": {"bader_charge_without_and_with_the_hole_e": [0.47, -0.62], "species'_gain_of_bader_electrons_with_the_hole": 0.5, "correction_for_the_hole's_images_already_included_eV": -0.04}}, {"line": "C 1s", "atom": "C3", "which_is": "C in iPrOH, bonded to 3 H and C", "atoms_like_it_with_itself": 2, "bond_lengths_ang": {"H": [1.09, 1.09, 1.09], "C": [1.51]}, "height_over_the_clean_face's_outermost_heavy_atom_ang": 3.4, "doubt": "With a hole in every cell the work function is under 2 eV, so the species probably draws too many electrons. In one such test, putting the holes twice as far apart cut those by 30%, and the line by 0.11 eV.", "binding_energy_eV": {"r²SCAN": 286.42, "RPBE": 286.29, "PBEsol": 286.23}, "shifts": [{"from": "free iPrOH's C bonded to 3 H and C", "eV": {"r²SCAN": -1.43, "RPBE": -1.61, "PBEsol": -1.45}, "initial-state_part_in_r²SCAN_eV": 0.54, "final-state_part_in_r²SCAN_eV": -1.97}], "in_r²SCAN": {"bader_charge_without_and_with_the_hole_e": [0.08, -1.16], "species'_gain_of_bader_electrons_with_the_hole": 0.59, "range_of_the_like_atoms'_initial-state_shifts_from_this_one_eV": [0.0, 0.21], "correction_for_the_hole's_images_already_included_eV": -0.01}}, {"line": "Ti 2p3/2", "atom": "Ti4", "which_is": "surface Ti bonded to 5 N, and to O of the species", "atoms_like_it_with_itself": 1, "bond_lengths_ang": {"N": [2.06, 2.1, 2.12, 2.13, 2.15], "species O": [2.28]}, "height_over_the_clean_face's_outermost_heavy_atom_ang": -0.1, "binding_energy_eV": {"r²SCAN": 454.89, "RPBE": 454.89, "PBEsol": 454.89}, "shifts": [{"from": "the substrate's own line", "eV": {"r²SCAN": 0.17, "RPBE": 0.13, "PBEsol": 0.13}, "initial-state_part_in_r²SCAN_eV": 0.27, "final-state_part_in_r²SCAN_eV": -0.1}], "in_r²SCAN": {"bader_charge_without_and_with_the_hole_e": [1.87, 1.49], "correction_for_the_hole's_images_already_included_eV": 0.0}}], "agreement_of_the_functionals": {"shifts_whose_sign_they_agree_on": 4, "shifts_whose_sign_they_disagree_on": 0, "their_mean_span": "0.14 eV, or 12% of the shifts' mean size"}, "clean_face's_top_atoms'_binding_energies_in_r²SCAN_eV": ["Ti bonded to 5 N, 0.2 Å deep: 454.80", "Ti bonded to 6 N, 2.2 Å deep: 454.55"], "structure": {"about": "In Å, with z along the outward normal. The atoms with lines are numbered, and the rest of the species and the slab's nearest atoms follow.", "cell_ang": [[10.77, 0.0, 0.0], [0.0, 10.77, 0.0], [0.0, 0.0, 22.0]], "atoms": ["O1 0.00 0.00 0.00", "C2 -1.11 0.15 0.92", "C3 -1.18 1.62 1.27", "Ti4 -0.08 0.30 -2.25", "C -0.89 -0.74 2.12", "H -0.28 1.93 1.79", "H -1.28 2.23 0.37", "H -2.05 1.81 1.91", "H -2.02 -0.15 0.39", "H -0.82 -1.79 1.83", "H 0.04 -0.46 2.64", "H -1.72 -0.64 2.83", "H 0.16 -0.95 -0.14", "N -0.08 0.28 -4.31", "N -0.50 2.36 -2.18", "N 2.00 0.70 -2.19", "N -2.16 -0.14 -2.19", "N 0.34 -1.81 -2.16", "Ti -0.49 2.33 -4.33", "Ti 1.98 0.69 -4.33", "Ti -2.14 -0.13 -4.33", "Ti 0.33 -1.78 -4.32", "Ti 1.58 2.77 -2.33", "Ti -2.57 1.94 -2.33", "Ti 2.42 -1.38 -2.33", "Ti -1.75 -2.21 -2.34", "Ti -0.91 4.42 -2.33", "Ti -4.23 -0.55 -2.33", "N -2.98 4.01 -2.17"]}, "run_times": ["the ground state of a slab in VASP, in PBEsol and then RPBE and then r²SCAN (116 atoms): 2,140 s on 16 vCPUs (Intel Xeon).", "a core hole of a slab in VASP, in PBEsol and then RPBE and then r²SCAN, 4 runs (116 atoms): 2,388 to 4,128 s each on 16 vCPUs (AMD EPYC)."]}